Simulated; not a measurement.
{"material": "amorphous P₀.₉Al₀.₁O₂.₄ on GaN", "family": "amorphous insulators on GaN and silicon carbide", "design": {"channel": "GaN", "host": "P", "guest": "Al", "share": 0.1, "nitrogen": 0}, "what": "one cell of amorphous P₀.₉Al₀.₁O₂.₄", "formula": "Al3O77P29", "method": "Quenched from the melt with the learned potential PET-MAD, which also gave the vibrations, and relaxed with its cell in r²SCAN (our DFT code). The gap with vibrations is from one snapshot, so its difference from the gap at rest is noisy. A gap is at Γ. It passes over one filled level for every 20 anions, and up to as many empty ones that are spread over fewer than ten atoms. The optical permittivity is from r²SCAN in VASP.", "check_against_measurements": {"summary": "Barriers for holes were compared with 18 photoemission values from three groups, mostly of simple oxides on GaN. A change of insulator within one group's values was 0.63 eV off, against 1.03 eV for predicting no change, but among the metal oxides alone it was hardly better than predicting no change. Barriers for electrons failed the same check (1.6 eV off, no better than no change), and oxynitrides, the interface's own dipole and the other properties are unchecked.", "properties": {"barrier for holes": {"bar": "missed, with an error in a change of 0.63 eV, where 0.5 was allowed and predicting no change gives 1.03", "least_change_taken_as_resolved": "0.65 eV"}}, "failed": {"barrier for electrons": "an error in a change of 1.63 eV, against a bar of 0.50 and 1.60 for predicting no change"}}, "known_limit": "Against 12 measured cases on GaN and SiC, ten of this method's conduction edges were within about 0.8 eV, as often high as low. MgO's was about 3 eV too low, and that of an oxide of Al and Ti 1.5 eV too high. So a change in the barrier for electrons between insulators was no better than predicting none.", "caveats": ["By our own rule, a cell is partly crystallised if its cations' strongest Bragg peak is over half a perfect crystal's. Glassy ones have 0.15 to 0.4 of it, and some lie between.", "The hybrid's gaps of these glasses can miss those of real films by about 2 eV either way. Silica's is 9.9 eV against a measured 8.9 (Afanas'ev and Stesmans, 2000), and MgO's barriers on GaN are 2.3 eV for holes and 0.1 for electrons, against a measured 1.2 and 2.8 (Supardan and colleagues, 2019)."], "quench_ps": 14.4, "partly_crystallised": false, "density_g_cm3": 2.08, "optical_permittivity_zz": 2.063, "gap_ev": {"r2scan": 5.245, "hse06": 6.391, "dielectric_dependent_pbe0": 9.695, "dielectric_dependent_pbe0_with_vibrations": 9.04}, "cations": {"Al": {"anions_around": 4.667, "median_bond_angstrom": 1.81}, "P": {"anions_around": 4.0, "median_bond_angstrom": 1.574}}, "largest_force_left_ev_angstrom": 0.043, "structure_from_learned_potential": {"lattice_angstrom": [[12.306, 0.0, 0.0], [0.0, 12.306, 0.0], [0.0, 0.0, 12.306]], "sites_fractional": [["Al", 0.9759, 0.2964, 0.8163], ["O", 0.8581, 0.2522, 0.8897], ["O", 0.7969, 0.493, 0.9939], ["O", 0.3786, 0.2683, 0.5293], ["P", 0.8146, 0.14, 0.9192], ["O", 0.2393, 0.8613, 0.1309], ["O", 0.2334, 0.1556, 0.2402], ["P", 0.6489, 0.7997, 0.4303], ["O", 0.1213, 0.0987, 0.9965], ["O", 0.0023, 0.2267, 0.5168], ["O", 0.6379, 0.3646, 0.0052], ["O", 0.8159, 0.3151, 0.1064], ["O", 0.0417, 0.8186, 0.11], ["P", 0.2232, 0.2624, 0.2881], ["O", 0.9485, 0.3437, 0.6774], ["P", 0.6003, 0.3618, 0.8837], ["O", 0.3598, 0.0687, 0.0679], ["O", 0.5448, 0.9677, 0.0445], ["O", 0.1883, 0.3516, 0.1984], ["O", 0.347, 0.6452, 0.1573], ["O", 0.719, 0.4739, 0.6485], ["O", 0.8333, 0.3371, 0.5056], ["O", 0.2218, 0.0965, 0.8274], ["O", 0.7164, 0.1238, 0.9811], ["P", 0.4062, 0.8365, 0.6359], ["O", 0.4731, 0.3923, 0.8943], ["P", 0.6213, 0.9312, 0.5663], ["O", 0.6232, 0.6365, 0.7349], ["O", 0.9773, 0.4711, 0.4329], ["O", 0.3889, 0.6263, 0.355], ["O", 0.3939, 0.2785, 0.1324], ["O", 0.9517, 0.436, 0.8668], ["P", 0.5054, 0.6244, 0.6862], ["P", 0.7072, 0.5326, 0.7497], ["O", 0.9254, 0.983, 0.6549], ["Al", 0.339, 0.0355, 0.7705], ["P", 0.1544, 0.8113, 0.0443], ["O", 0.4811, 0.1692, 0.9753], ["O", 0.9438, 0.8049, 0.4381], ["O", 0.322, 0.316, 0.3455], ["O", 0.2781, 0.2303, 0.9718], ["P", 0.747, 0.4021, 0.0694], ["O", 0.8089, 0.5775, 0.8087], ["O", 0.0453, 0.5018, 0.1688], ["P", 0.3003, 0.635, 0.2763], ["P", 0.3367, 0.2485, 0.6499], ["O", 0.6812, 0.8117, 0.5573], ["O", 0.2804, 0.4426, 0.8375], ["O", 0.5757, 0.7087, 0.4059], ["P", 0.0118, 0.1202, 0.0631], ["P", 0.8906, 0.3978, 0.4022], ["O", 0.4543, 0.4347, 0.4382], ["P", 0.0175, 0.2107, 0.389], ["O", 0.2216, 0.2648, 0.6695], ["O", 0.7976, 0.4465, 0.3345], ["P", 0.4666, 0.0356, 0.9895], ["O", 0.1291, 0.2751, 0.3756], ["O", 0.9934, 0.1551, 0.7576], ["O", 0.9479, 0.6274, 0.9501], ["O", 0.8398, 0.175, 0.6299], ["P", 0.6746, 0.4269, 0.2864], ["P", 0.2342, 0.8635, 0.261], ["O", 0.6144, 0.522, 0.3369], ["O", 0.8173, 0.0696, 0.8097], ["O", 0.9302, 0.2907, 0.3378], ["O", 0.5077, 0.5966, 0.5692], ["O", 0.6388, 0.3153, 0.2943], ["P", 0.0142, 0.9072, 0.1991], ["P", 0.3484, 0.3767, 0.4606], ["O", 0.1113, 0.8996, 0.282], ["O", 0.6771, 0.0263, 0.6043], ["O", 0.423, 0.0003, 0.879], ["O", 0.1761, 0.685, 0.0531], ["O", 0.6274, 0.2725, 0.8128], ["P", 0.1578, 0.4712, 0.1789], ["O", 0.8218, 0.9847, 0.4153], ["P", 0.8641, 0.8776, 0.3903], ["Al", 0.5103, 0.5699, 0.4231], ["O", 0.9069, 0.8835, 0.2494], ["P", 0.3903, 0.4268, 0.8004], ["O", 0.3874, 0.1395, 0.6839], ["P", 0.9037, 0.0829, 0.7127], ["O", 0.3198, 0.9209, 0.3152], ["O", 0.0225, 0.0159, 0.1426], ["O", 0.3319, 0.9065, 0.7047], ["O", 0.2577, 0.4385, 0.5046], ["P", 0.179, 0.1754, 0.9103], ["O", 0.0162, 0.1005, 0.3494], ["O", 0.1602, 0.8611, 0.9389], ["P", 0.8907, 0.5326, 0.9096], ["O", 0.2347, 0.4986, 0.0753], ["O", 0.4459, 0.5369, 0.7539], ["O", 0.5154, 0.9081, 0.6345], ["O", 0.9203, 0.0828, 0.9857], ["O", 0.1051, 0.2682, 0.8837], ["O", 0.6423, 0.4777, 0.8451], ["O", 0.011, 0.2209, 0.1231], ["P", 0.9056, 0.2729, 0.5887], ["O", 0.4488, 0.7343, 0.7138], ["O", 0.7505, 0.8009, 0.3586], ["P", 0.2835, 0.613, 0.0459], ["O", 0.5888, 0.9156, 0.4381], ["O", 0.353, 0.627, 0.9531], ["O", 0.2237, 0.7354, 0.2917], ["O", 0.3709, 0.7945, 0.5316], ["O", 0.4135, 0.3418, 0.7092], ["O", 0.2229, 0.5353, 0.2756], ["P", 0.3776, 0.1963, 0.0499], ["O", 0.6936, 0.4726, 0.1636]]}, "structure_after_r2scan": {"lattice_angstrom": [[11.881, -0.005, -0.318], [-0.005, 11.953, -0.173], [-0.318, -0.173, 12.441]], "sites_fractional": [["Al", 0.9703, 0.2969, 0.8113], ["O", 0.8481, 0.2553, 0.8789], ["O", 0.8002, 0.5193, 0.9871], ["O", 0.3733, 0.2586, 0.5394], ["P", 0.8065, 0.1405, 0.9092], ["O", 0.2548, 0.857, 0.1427], ["O", 0.2248, 0.1428, 0.2382], ["P", 0.6777, 0.7762, 0.4479], ["O", 0.1232, 0.0978, 0.0061], ["O", 0.9906, 0.2141, 0.51], ["O", 0.6512, 0.3711, 0.9894], ["O", 0.8411, 0.3411, 0.095], ["O", 0.0539, 0.7969, 0.1278], ["P", 0.2175, 0.2514, 0.2916], ["O", 0.9428, 0.338, 0.6713], ["P", 0.6, 0.3643, 0.8715], ["O", 0.3673, 0.0663, 0.0734], ["O", 0.5593, 0.9659, 0.0515], ["O", 0.181, 0.347, 0.2089], ["O", 0.3634, 0.6452, 0.1806], ["O", 0.7242, 0.4948, 0.6343], ["O", 0.8177, 0.3303, 0.499], ["O", 0.2184, 0.0952, 0.8367], ["O", 0.7093, 0.126, 0.972], ["P", 0.3789, 0.8411, 0.619], ["O", 0.4741, 0.4063, 0.8908], ["P", 0.5913, 0.9377, 0.5175], ["O", 0.6191, 0.6481, 0.7345], ["O", 0.9678, 0.4703, 0.4415], ["O", 0.4049, 0.6311, 0.3777], ["O", 0.3966, 0.2806, 0.1506], ["O", 0.9477, 0.4414, 0.8609], ["P", 0.4941, 0.6348, 0.6864], ["P", 0.7096, 0.5455, 0.7397], ["O", 0.9055, 0.9676, 0.6524], ["Al", 0.3406, 0.0429, 0.7789], ["P", 0.1627, 0.8034, 0.0557], ["O", 0.49, 0.1755, 0.993], ["O", 0.9895, 0.8396, 0.4513], ["O", 0.3245, 0.2991, 0.3529], ["O", 0.2805, 0.2348, 0.9823], ["P", 0.7592, 0.422, 0.0584], ["O", 0.8123, 0.5962, 0.8057], ["O", 0.0532, 0.515, 0.166], ["P", 0.3133, 0.6373, 0.2947], ["P", 0.3287, 0.256, 0.6575], ["O", 0.6835, 0.8436, 0.5613], ["O", 0.2688, 0.4555, 0.8451], ["O", 0.6324, 0.6614, 0.4529], ["P", 0.0073, 0.1113, 0.0644], ["P", 0.8769, 0.3968, 0.4032], ["O", 0.4738, 0.4112, 0.4495], ["P", 0.0052, 0.2026, 0.383], ["O", 0.2079, 0.2658, 0.6677], ["O", 0.7796, 0.4504, 0.3372], ["P", 0.4774, 0.037, 0.9979], ["O", 0.1234, 0.2643, 0.3777], ["O", 0.9859, 0.1468, 0.7547], ["O", 0.9681, 0.6399, 0.9461], ["O", 0.8259, 0.1657, 0.6206], ["P", 0.6636, 0.4277, 0.261], ["P", 0.2501, 0.8701, 0.2704], ["O", 0.5845, 0.5126, 0.3083], ["O", 0.8011, 0.0662, 0.7995], ["O", 0.9161, 0.2885, 0.3347], ["O", 0.4871, 0.5872, 0.5759], ["O", 0.6382, 0.3097, 0.247], ["P", 0.0189, 0.8985, 0.2038], ["P", 0.3568, 0.3662, 0.4656], ["O", 0.1254, 0.9143, 0.2835], ["O", 0.6164, 0.0553, 0.5207], ["O", 0.4311, 0.0027, 0.885], ["O", 0.1976, 0.6766, 0.0516], ["O", 0.6092, 0.2647, 0.8045], ["P", 0.165, 0.4718, 0.1865], ["O", 0.8169, 0.9819, 0.4138], ["P", 0.8858, 0.8824, 0.402], ["Al", 0.5236, 0.5512, 0.4344], ["O", 0.9142, 0.8715, 0.2582], ["P", 0.3799, 0.4463, 0.8046], ["O", 0.3888, 0.1551, 0.7065], ["P", 0.8901, 0.0742, 0.707], ["O", 0.3413, 0.9294, 0.3263], ["O", 0.0085, 0.9942, 0.1261], ["O", 0.3254, 0.9229, 0.6957], ["O", 0.2695, 0.4432, 0.4985], ["P", 0.1767, 0.175, 0.9208], ["O", 0.001, 0.0904, 0.3376], ["O", 0.1534, 0.8612, 0.956], ["P", 0.8981, 0.5478, 0.9042], ["O", 0.2531, 0.4881, 0.0932], ["O", 0.4309, 0.5628, 0.766], ["O", 0.4834, 0.9094, 0.5781], ["O", 0.9187, 0.0834, 0.9722], ["O", 0.0982, 0.268, 0.8911], ["O", 0.6502, 0.474, 0.8239], ["O", 0.0029, 0.2074, 0.1359], ["P", 0.8948, 0.2644, 0.5814], ["O", 0.4468, 0.7546, 0.7011], ["O", 0.7898, 0.7745, 0.3927], ["P", 0.308, 0.603, 0.0652], ["O", 0.5867, 0.865, 0.4029], ["O", 0.39, 0.6081, 0.9847], ["O", 0.2345, 0.7408, 0.3049], ["O", 0.313, 0.7817, 0.5348], ["O", 0.3989, 0.3663, 0.7057], ["O", 0.2342, 0.5339, 0.2883], ["P", 0.3836, 0.1984, 0.0636], ["O", 0.698, 0.4883, 0.1515]]}, "run_times": ["r²SCAN and HSE06 on the channel's crystal in our DFT code (4 atoms): 11 s on 16 vCPUs (Intel Xeon).", "melt, quench and vibrations of the glass with PET-MAD, 6 runs (109 atoms): 1,980 to 2,245 s each on 4 vCPUs (AMD EPYC).", "r²SCAN relaxation of the glass in our DFT code, 6 runs (109 atoms): 402 to 866 s each on 16 vCPUs (AMD EPYC, Intel Xeon).", "levels of the glass in our DFT code, once with HSE06 and twice with dielectric-dependent PBE0, 6 runs (109 atoms): 242 to 1,075 s each on 16 vCPUs (AMD EPYC, Intel Xeon).", "melt and quench of the insulator on the channel with PET-MAD, 10 runs (293 atoms): 911 to 1,901 s each on 16 vCPUs (AMD EPYC, Intel Xeon).", "r²SCAN relaxation of the stack in our DFT code, 10 runs (383 atoms): 719 to 1,563 s each on 16 vCPUs (AMD EPYC, Intel Xeon)."]}